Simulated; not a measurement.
{"material": "amorphous SiO₂/largely crystalline HfO₂ with an oxide layer of Zr, at 3.6×10¹⁴ cations/cm²", "family": "thinner and thicker dipole layers between amorphous silica and largely crystalline hafnia", "design": {"dopant": "Zr", "codopant": null, "share": 50, "cations": 4}, "added_cations_1e14_per_cm2": {"Zr": 3.63}, "method": "Learned potentials made this structure. NEP89 quenched the two films, and PET-MAD relaxed them, and then, with every mass set to 25 u, melted the middle of the stack at 5000 K, held it at 3200 K for 4.5 ps, cooled it to 1400 K in 9 ps and then to 100 K, and relaxed it. r²SCAN at 500 eV (PAW, Γ point, dipole correction) then relaxed it for up to 12 steps, towards 0.12 eV/Å. Atoms tagged 0 stayed where the potentials put them, and those tagged 2 moved as one body. The undoped stacks' and crystalline oxides' values were calculated beforehand in the DFT code, with the same PAW files. A threshold shift is the vacuum step of a blank, which is the same stack with a layer of HfO₂, less this stack's. The blank's layer has as many cations as this one. What HSE06 adds to the blank is taken from a blank with eight. No cell was tested for whether bonds still join the silica to the hafnia.", "check_against_measurements": "At this dose the method failed its check. With La, Al and Y, mean shifts from the blank were 0.165 V off, where predicting no shift gives 0.166, though the three came out in the measured order. From the stack with no layer, which wasn't the check's zero, they were 0.05 V off. The measured values were interpolated or scaled from other doses, and the other elements and quantities are unchecked at this one. No measured shift was compared for Zr.", "limits": "There is no silicon channel, gate metal or fixed charge, and the layer was put at the interface by hand. The potentials have no explicit long-range electrostatics. PET-MAD's energies favour large dipoles more than r²SCAN's do, so it probably exaggerates differences between layers. The slab's free faces can set its gap. The melt's height is fixed by an assumed volume for each oxide, which the added thickness mostly repeats.", "note": "This is one small glass. Its step scatters from glass to glass by 0.6 to 1.2 V, depending on the layer, so only the mean of many is a prediction. A state's shares are as the DFT code divides it among the atoms, and another division would give other shares.", "zero_of_the_shifts": "The blank only adds HfO₂ to HfO₂, which should shift nothing, yet its vacuum step lies 0.21 ± 0.05 V from that of the stack with no layer, for an unknown cause. So the zero of these shifts is unsure by about that much, and those from the blank were mostly more negative than the measured ones. This layer's mean shift is negative from the blank and positive from the stack with no layer, so the calculation doesn't show which way it moves a threshold.", "threshold_shift_of_all_cells_V": {"mean": -0.005, "standard_error": 0.066, "cells": 126, "mean_from_the_stack_with_no_layer": 0.207}, "r2SCAN": {"vacuum_step_hafnia_less_silica_eV": -0.479, "slab_gap_eV": 3.533, "highest_filled_state_shares": {"O": 0.95, "Si": 0.0, "Hf": 0.05, "Zr": 0.0}, "lowest_empty_state_shares": {"O": 0.36, "Si": 0.01, "Hf": 0.27, "Zr": 0.36}, "threshold_shift_V": -0.743, "largest_force_left_eV_per_angstrom": 0.099, "dopants": {"Zr": {"effective_coordination_number": 5.05, "oxygen_bond_angstrom": 2.072, "share_of_its_oxygens_on_Si": 0.42, "share_of_its_oxygens_on_Hf": 0.68}}, "Si_O_Si_bridges": 41, "oxygens_on_one_Si": 14, "O_O_bonds": 0}, "structure_from_the_learned_potentials": {"cell_angstrom": [10.5, 10.5, 28.0], "elements": "O O Si O Si O Si O O O O Si O Si O O Si O O O O O O Si O O O O Si O O O Si Si Si O O Si O O Si O Si O O Si Si O O Si O Si Si O Si Si O O O O O O O O O O O Si O O Si Si Hf O O Hf O Hf Hf O O O O O O Hf O Hf O O O O O Hf Hf O Hf Hf O O Hf Hf O O Hf Hf Hf O O Hf O Hf O O O O O O Hf Hf O O O Hf O Hf O O O O O O O O O O O O Hf O O O Hf Hf O O Zr O Zr O Zr O O Zr O O", "tags": "111000110001001010101111110011110111101001001100010100001011100110110101222222112212222211212222122111211211212111222212121211211121111121121121111111111111", "positions_angstrom": [[7.006, 2.594, 10.352], [3.063, 5.606, 10.327], [2.571, 5.995, 11.858], [10.055, 2.446, 9.061], [4.059, 4.326, 6.111], [10.076, 6.903, 7.902], [4.18, 8.342, 13.321], [9.36, 6.945, 13.828], [9.13, 8.247, 6.024], [6.52, 6.773, 7.866], [8.006, 0.011, 5.956], [5.18, 9.452, 10.635], [5.602, 4.932, 6.045], [1.937, 6.441, 5.803], [0.556, 7.731, 9.83], [5.473, 0.71, 6.693], [7.612, 5.466, 11.872], [7.048, 4.171, 8.098], [8.947, 6.349, 11.381], [9.766, 10.467, 7.809], [8.812, 0.562, 10.304], [5.739, 8.014, 10.142], [4.119, 9.83, 9.48], [3.146, 0.616, 9.461], [4.803, 3.788, 9.607], [2.247, 4.656, 12.784], [3.003, 5.303, 5.265], [2.064, 6.485, 7.428], [9.591, 8.556, 13.499], [8.083, 0.293, 19.032], [2.011, 3.45, 9.312], [6.624, 6.036, 13.001], [3.913, 1.186, 6.537], [9.561, 7.727, 10.588], [6.416, 3.885, 9.591], [5.328, 7.891, 14.412], [1.123, 6.697, 12.045], [9.46, 9.825, 6.319], [6.806, 5.158, 10.519], [7.665, 1.368, 8.15], [1.809, 9.397, 6.06], [8.294, 7.979, 9.602], [6.841, 5.403, 7.042], [6.835, 9.361, 8.069], [2.46, 0.96, 13.022], [0.595, 3.179, 10.068], [6.793, 7.977, 8.924], [0.389, 10.054, 5.535], [3.007, 0.001, 5.828], [8.119, 10.392, 15.455], [3.948, 2.685, 5.819], [3.343, 4.371, 9.211], [1.074, 7.456, 8.263], [0.328, 6.162, 5.498], [9.141, 1.09, 8.825], [9.542, 6.713, 6.376], [6.7, 10.042, 16.213], [3.537, 4.511, 7.591], [8.351, 4.196, 12.611], [8.353, 9.469, 14.131], [0.023, 4.522, 10.669], [3.166, 1.264, 7.983], [1.465, 8.93, 7.623], [0.912, 2.317, 11.431], [4.582, 9.334, 12.13], [2.218, 7.992, 5.298], [0.425, 8.993, 14.303], [7.454, 1.153, 10.963], [8.254, 5.712, 6.262], [1.745, 0.196, 10.241], [6.946, 0.243, 7.199], [2.124, 1.253, 11.495], [9.843, 8.771, 22.298], [2.839, 2.273, 20.729], [8.088, 4.677, 22.725], [8.092, 0.863, 21.209], [9.838, 2.276, 20.726], [4.59, 0.863, 21.213], [2.918, 6.382, 17.921], [5.585, 8.663, 18.074], [2.84, 7.521, 20.713], [1.091, 9.915, 22.73], [9.548, 2.192, 17.566], [8.094, 9.92, 22.73], [9.842, 4.994, 20.91], [6.342, 8.772, 22.302], [6.34, 10.248, 20.92], [1.093, 6.109, 21.193], [6.476, 2.1, 17.681], [4.394, 4.702, 14.683], [4.588, 9.919, 22.735], [1.198, 6.174, 18.994], [9.846, 7.522, 20.71], [2.842, 3.527, 22.311], [6.341, 3.53, 22.306], [8.089, 2.234, 22.682], [5.356, 3.252, 18.911], [9.84, 3.528, 22.308], [9.843, 10.248, 20.914], [9.364, 10.086, 16.444], [4.575, 8.714, 16.236], [2.842, 1.4, 17.807], [4.592, 2.232, 22.686], [3.45, 9.332, 14.436], [6.309, 6.649, 18.171], [1.091, 0.862, 21.208], [10.053, 0.448, 18.299], [2.246, 5.343, 16.461], [1.091, 7.473, 22.668], [9.964, 6.993, 18.502], [1.092, 4.671, 22.726], [7.186, 2.651, 13.824], [1.348, 0.356, 16.768], [0.067, 8.893, 18.299], [6.341, 4.995, 20.905], [8.094, 7.479, 22.664], [6.336, 2.274, 20.726], [2.843, 4.992, 20.912], [0.802, 9.035, 16.255], [8.092, 6.112, 21.191], [4.575, 5.861, 19.045], [4.593, 4.676, 22.726], [8.09, 6.616, 19.071], [2.841, 8.77, 22.3], [10.318, 7.189, 16.477], [9.227, 5.806, 15.548], [1.087, 2.228, 22.683], [4.759, 6.674, 16.633], [7.328, 6.656, 16.276], [4.11, 0.241, 16.557], [6.343, 7.524, 20.712], [9.632, 8.737, 11.875], [1.299, 1.043, 19.109], [3.597, 6.994, 12.655], [7.758, 1.369, 12.509], [0.187, 4.653, 14.566], [4.595, 7.478, 22.664], [6.599, 4.547, 18.03], [6.299, 0.095, 18.214], [2.841, 10.246, 20.917], [6.295, 0.08, 10.72], [4.613, 0.994, 19.044], [4.592, 6.11, 21.191], [3.709, 0.993, 14.556], [8.055, 1.557, 15.242], [7.557, 4.259, 15.204], [8.093, 3.319, 17.06], [3.632, 3.234, 18.03], [10.445, 5.18, 12.562], [3.545, 1.633, 10.707], [2.452, 4.254, 14.877], [5.351, 1.927, 14.031], [2.685, 8.209, 16.97], [5.925, 5.91, 14.894], [9.307, 4.946, 17.345], [2.707, 2.377, 15.577]]}, "structure_after_r2SCAN": {"cell_angstrom": [10.5, 10.5, 28.0], "elements": "O O Si O Si O Si O O O O Si O Si O O Si O O O O O O Si O O O O Si O O O Si Si Si O O Si O O Si O Si O O Si Si O O Si O Si Si O Si Si O O O O O O O O O O O Si O O Si Si Hf O O Hf O Hf Hf O O O O O O Hf O Hf O O O O O Hf Hf O Hf Hf O O Hf Hf O O Hf Hf Hf O O Hf O Hf O O O O O O Hf Hf O O O Hf O Hf O O O O O O O O O O O O Hf O O O Hf Hf O O Zr O Zr O Zr O O Zr O O", "tags": "111000110001001010101111110011110111101001001100010100001011100110110101222222112212222211212222122111211211212111222212121211211121111121121121111111111111", "positions_angstrom": [[7.056, 2.579, 10.355], [3.143, 5.574, 10.272], [2.684, 5.936, 11.816], [10.055, 2.446, 9.061], [4.059, 4.326, 6.111], [10.076, 6.903, 7.902], [4.273, 8.263, 13.298], [9.507, 6.843, 13.735], [9.13, 8.247, 6.024], [6.52, 6.773, 7.866], [8.006, 0.011, 5.956], [5.186, 9.455, 10.633], [5.602, 4.932, 6.045], [1.937, 6.441, 5.803], [0.585, 7.709, 9.82], [5.473, 0.71, 6.693], [7.7, 5.417, 11.822], [7.048, 4.171, 8.098], [9.019, 6.295, 11.301], [9.766, 10.467, 7.809], [8.818, 0.517, 10.279], [5.746, 8.02, 10.14], [4.11, 9.817, 9.485], [3.142, 0.606, 9.46], [4.833, 3.7, 9.577], [2.386, 4.581, 12.701], [3.003, 5.303, 5.265], [2.064, 6.485, 7.428], [9.715, 8.464, 13.434], [8.323, 0.13, 18.933], [2.06, 3.389, 9.291], [6.766, 6.046, 12.958], [3.913, 1.186, 6.537], [9.581, 7.693, 10.546], [6.44, 3.855, 9.587], [5.453, 7.825, 14.358], [1.247, 6.648, 12.015], [9.46, 9.825, 6.319], [6.818, 5.131, 10.509], [7.665, 1.368, 8.15], [1.809, 9.397, 6.06], [8.298, 7.977, 9.59], [6.841, 5.403, 7.042], [6.835, 9.361, 8.069], [2.455, 0.872, 13.006], [0.635, 3.161, 10.038], [6.793, 7.977, 8.924], [0.389, 10.054, 5.535], [3.007, 0.001, 5.828], [8.304, 10.291, 15.39], [3.948, 2.685, 5.819], [3.382, 4.32, 9.201], [1.074, 7.456, 8.263], [0.328, 6.162, 5.498], [9.141, 1.09, 8.825], [9.542, 6.713, 6.376], [6.926, 9.906, 16.185], [3.537, 4.511, 7.591], [8.442, 4.14, 12.531], [8.484, 9.373, 14.061], [0.113, 4.545, 10.578], [3.166, 1.264, 7.983], [1.465, 8.93, 7.623], [0.924, 2.317, 11.426], [4.622, 9.321, 12.14], [2.218, 7.992, 5.298], [0.569, 8.882, 14.2], [7.48, 1.127, 10.955], [8.254, 5.712, 6.262], [1.727, 0.201, 10.213], [6.946, 0.243, 7.199], [2.115, 1.224, 11.494], [10.087, 8.555, 22.178], [3.084, 2.058, 20.609], [8.332, 4.462, 22.605], [8.336, 0.648, 21.09], [10.082, 2.06, 20.606], [4.834, 0.648, 21.093], [3.148, 6.225, 17.84], [5.787, 8.519, 18.002], [3.084, 7.305, 20.593], [1.335, 9.7, 22.61], [9.76, 2.056, 17.459], [8.338, 9.704, 22.611], [10.086, 4.778, 20.79], [6.586, 8.556, 22.182], [6.584, 10.032, 20.801], [1.337, 5.893, 21.073], [6.721, 1.954, 17.64], [4.569, 4.599, 14.579], [4.832, 9.703, 22.616], [1.422, 6.004, 18.882], [10.09, 7.306, 20.59], [3.086, 3.311, 22.191], [6.585, 3.314, 22.186], [8.333, 2.018, 22.562], [5.6, 3.136, 18.833], [10.084, 3.312, 22.188], [10.087, 10.032, 20.794], [9.596, 9.999, 16.322], [4.746, 8.597, 16.197], [3.071, 1.277, 17.74], [4.837, 2.016, 22.566], [3.486, 9.182, 14.428], [6.549, 6.519, 18.097], [1.335, 0.647, 21.088], [10.27, 0.312, 18.185], [2.434, 5.254, 16.343], [1.335, 7.257, 22.549], [10.206, 6.85, 18.396], [1.336, 4.456, 22.606], [7.231, 2.552, 13.799], [1.605, 0.215, 16.637], [0.277, 8.76, 18.172], [6.585, 4.779, 20.785], [8.338, 7.263, 22.544], [6.58, 2.058, 20.606], [3.087, 4.776, 20.792], [1.033, 8.905, 16.137], [8.336, 5.896, 21.071], [4.818, 5.681, 18.943], [4.837, 4.46, 22.607], [8.335, 6.438, 18.959], [3.085, 8.554, 22.181], [10.525, 7.067, 16.364], [9.404, 5.71, 15.47], [1.331, 2.013, 22.563], [4.968, 6.539, 16.557], [7.531, 6.567, 16.196], [4.321, 0.125, 16.457], [6.587, 7.309, 20.592], [9.69, 8.687, 11.825], [1.527, 0.858, 18.995], [3.728, 6.92, 12.606], [7.839, 1.303, 12.489], [0.324, 4.543, 14.452], [4.839, 7.262, 22.544], [6.827, 4.41, 17.919], [6.527, -0.052, 18.157], [3.085, 10.03, 20.797], [6.286, 0.096, 10.697], [4.819, 0.82, 18.941], [4.836, 5.895, 21.072], [3.771, 0.852, 14.507], [8.174, 1.455, 15.165], [7.684, 4.156, 15.117], [8.301, 3.17, 16.946], [3.897, 3.102, 17.929], [10.552, 5.128, 12.493], [3.545, 1.603, 10.719], [2.613, 4.144, 14.789], [5.421, 1.762, 13.976], [2.884, 8.056, 16.931], [6.091, 5.815, 14.836], [9.514, 4.8, 17.22], [2.882, 2.29, 15.531]]}, "run_times": ["melt and quench of 2 cells with the learned potential PET-MAD, 64 runs (156 atoms): 1,876 to 5,556 s each on 4 vCPUs (AMD EPYC, Intel Xeon).", "r²SCAN relaxation, 128 runs (156 atoms): 100 to 693 s each on 16 vCPUs (AMD EPYC, Intel Xeon).", "HSE06 single point, 4 runs (156 atoms): 367 to 879 s each on 16 vCPUs (AMD EPYC, Intel Xeon)."]}